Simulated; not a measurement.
{"formula": "Rb6Br5", "space_group": "C2/m", "property": "plasma frequency and Fermi velocity", "method": {"name": "r²SCAN+rVV10", "program": "The DFT code and BoltzTraP2 26.3.1", "known_error": "In our tests on 28 metals, its plasma frequencies missed the measured ones by 13% in the median and were mostly too high, most of all in the magnets Fe and FeSn, at 1.7 and 2.6 times the measured."}, "notes": ["BoltzTraP2 interpolated the bands from 366 irreducible k-points. The sums over the Fermi surface are at 300 K, without spin–orbit coupling. The plasma frequency is Drude's, unscreened. All electrons are taken to have one mean free path λ, which isn't calculated. Correlations that make electrons heavier are left out.", "These are the figures of the magnetic order that is given, and can change much with that order.", "The remaining notes are on the crystal's structure and ground state.", "Without a U, r²SCAN+rVV10 can turn an insulating oxide or halide with moments into a metal.", "r²SCAN+rVV10 can give a metal moments that are too large, or that the real one lacks, and can choose the wrong order."], "caution": "Some of these results are doubtful; see the notes after them.", "values": {"plasma_frequency_eV": 0.17, "rms_fermi_velocity_1e5_m_per_s": 1.41, "resistivity_times_mean_free_path_1e-16_ohm_m2": null, "lowest_plasma_frequency_eV": 0.17, "highest_plasma_frequency_eV": 0.18, "resistivity_times_mean_free_path_along_best_axis_1e-16_ohm_m2": null, "resistivity_times_mean_free_path_along_worst_axis_1e-16_ohm_m2": null, "spin_polarisation_of_current_percent": -72}, "structure": {"cell": {"a": 8.408, "b": 14.56, "c": 8.407, "beta": 109.51}, "sites": [["Rb", "4i", 0.2506, 0, 0.7507], ["Rb", "8j", 0.2507, 0.1663, 0.2508], ["Br", "2a", 0, 0, 0], ["Br", "4g", 0, 0.3321, 0], ["Br", "4h", 0, 0.1664, 0.5]], "relaxed_in": "r²SCAN+rVV10", "starting_structure": "a calculated one from the Alexandria database"}, "ground_state": {"method": "r²SCAN+rVV10", "program": "dft", "energy_above_hull_meV_per_atom": 33, "magnetic_order": "ferromagnetic"}, "notes_on_the_results": {"notes": ["The plasma frequency is 0.18 eV at 5° from [10−1] and 0.17 across that direction, with a root mean square of 0.17.", "The resistivity times λ is 2600 × 10⁻¹⁶ Ω m² at 2° from [10−1], 2800 along b and 3200 at 2° from [101], with a harmonic mean of 2900. A product of over 999 isn't given as a value, since it is only rough, and the k-mesh's noise can make it far too low.", "The mean plasma frequency is 0.06 eV for the majority spin and 0.16 eV for the minority spin, which add in squares. In these sums the two spins have 0.02 and 0.01 states per eV and atom, with root-mean-square velocities of 0.67 and 2.15 × 10⁵ m/s. With one relaxation time, the current's spin polarisation is 72%, in favour of the minority spin.", "A plasma frequency under 0.2 eV may be mostly the k-mesh's noise.", "In this method it has few carriers, whose number rests on a slight overlap of the bands, so these figures are only rough."]}, "run_times": {"this_property": ["r²SCAN+rVV10 single point with band energies, 5 runs (11 atoms, 192 k-points, spin-polarised): from 33 s (bands at 55 k-points) to 63 s (bands at 366 k-points) on 16 vCPUs (Intel Xeon), summing to 4.2 min.", "BoltzTraP2, band interpolation and Boltzmann transport, 3 runs (11 atoms, 2 bands): from 2 s (55 irreducible k-points) to 3 s (366 irreducible k-points) on 4 vCPUs (Intel Xeon), summing to 8 s.", "Together these used 68 vCPU-minutes."]}}